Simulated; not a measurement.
{"formula": "Rb2Ag2UTe4", "space_group": "C2/m", "property": "Bader charges", "method": {"name": "r²SCAN+rVV10, with Bader's analysis of the density", "program": "our DFT code", "known_error": "In our tests on over 100 crystals, our DFT code's and VASP's mean charges of an element differed by 0.01 e in the median, and by about 0.3 e at most, in perchlorates, where our DFT code's match a calculation with all the electrons."}, "notes": ["Sites are numbered by element in the order of the structure's list, and are given only where an element's atoms differ by 0.05 e or more.", "A Bader charge is not an oxidation state: in a salt it's usually smaller, and in an alloy it also counts how the atoms share the space.", "Our own script averages the atoms' charges, and gives any maximum of the density on a bond between two like atoms of a non-metal or metalloid to those atoms.", "The values leave out spin–orbit coupling.", "The remaining notes are on the crystal's structure and ground state.", "A partly filled 5f shell has several states in r²SCAN, and a calculation can end in one that is up to 0.1 eV per atom above the lowest, with another gap and another ranking of the magnetic orders.", "The ground state's moments on uranium are the spins alone, without the orbital moments that spin–orbit coupling brings. The real moments on uranium, and their order, may be quite different, or they may vanish.", "Spin–orbit coupling, which is left out, splits the 5f bands of uranium, and may change the band gap markedly.", "r²SCAN+rVV10 can choose the wrong magnetic order, or give one to a crystal that really has none."], "caution": "The crystal's structure or ground state is in some doubt; see the notes after the results.", "structure": {"cell": {"a": 16.282, "b": 4.51, "c": 8.615, "beta": 109.71}, "sites": [["Rb", "4i", 0.1332, 0, 0.5713], ["Ag", "4i", 0.316, 0, 0.0132], ["U", "2a", 0, 0, 0], ["Te", "4i", 0.1956, 0, 0.1949], ["Te", "4i", 0.4869, 0, 0.2391]], "relaxed_in": "r²SCAN+rVV10", "starting_structure": "a calculated one from the Alexandria database"}, "values": {"mean_charges_e": {"Rb": 0.78, "Ag": 0.09, "U": 1.79, "Te": -0.88}, "charges_of_unlike_sites_e": {"Te1": -0.77, "Te2": -0.99}, "mean_basin_volumes_Å3": {"Rb": 28.9, "Ag": 22.1, "U": 22.7, "Te": 43.3}}, "ground_state": {"method": "r²SCAN+rVV10", "program": "our DFT code", "energy_above_hull_meV_per_atom": null, "magnetic_order": "antiferromagnetic"}, "notes_on_the_results": {"notes": ["The remaining notes are on the crystal's structure and ground state.", "In r²SCAN+rVV10, a gap as narrow as this crystal's is often half the real one, or less.", "The f electrons can settle in several states here, and a plain start needn't reach the lowest. So after a first relaxation and search of the magnetic orders, our DFT code searched for it, on coarse settings and with no symmetry imposed. The r²SCAN+rVV10 structure and order were then found again, starting from that search's orbitals, which have less symmetry than the structure that is given, as the final ones may. A lower state may still exist, as in a larger cell. The crystal isn't compared with competing phases, since their orbitals weren't searched in that way. The ground state wasn't run with spin–orbit coupling."]}, "run_times": {"this_property": ["Our DFT code, r²SCAN+rVV10 single point with Bader charges (18 atoms, 64 k-points, spin-polarised): 28 min on 4 vCPUs (Intel Xeon)."]}}